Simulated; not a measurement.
{"formula": "TeO2", "space_group": "Pbca", "property": "surface energy and band edges", "of": {"face": "(0 0 1)", "termination": "O, with Te at 0.60 Å beneath it as cut"}, "method": {"name": "r²SCAN+rVV10 on a slab, with HSE06 for the band edges that are marked so", "program": "dft", "known_error": "In our tests on ten faces, ionisation energies were on average 0.4 eV off in HSE06 and 0.8 in r²SCAN, and up to 1.1 and 1.7 too low (MgO), and seven faces' affinities 0.3 and 0.4 eV off on average, and up to 0.9 and 1.2; the surface energy is untested."}, "notes": ["Layers, chains or molecules can stay where the learned potential left them, with forces under the limit, so the outer atoms' moves are unsure.", "The cut breaks no bond between nearest neighbours.", "The slab is bare and stoichiometric. A learned potential (PET-OMat) chose its cut and starting positions, from which r²SCAN+rVV10 relaxed it, with its middle held. A reconstruction may have been missed.", "The values leave out spin–orbit coupling.", "The remaining notes are on the crystal's structure and ground state.", "A real form can lie above another if it is made at high pressure or temperature. DFT can also misrank two forms, as r²SCAN puts rutile above anatase, and hcp Co above bcc.", "The gap in r²SCAN+rVV10 is typically 20 to 30% too narrow, by our tests."], "structure": {"cell": {"a": 5.358, "b": 5.611, "c": 12.159}, "sites": [["Te", "8c", 0.0205, 0.123, 0.1177], ["O", "8c", 0.139, 0.1697, 0.9715], ["O", "8c", 0.2137, 0.0808, 0.6666]], "relaxed_in": "r²SCAN+rVV10", "starting_structure": "a measured one from the Crystallography Open Database", "slab": {"atoms": 48, "thickness_A": 24.3, "surface_cell": {"a": 5.36, "b": 5.61, "gamma": 90.0}}}, "values": {"surface_energy_J_per_m2": 0.24, "cleavage_energy_meV_per_A2": 29.4, "ionisation_energy_eV": 5.99, "electron_affinity_eV": 3.43, "ionisation_energy_hse06_eV": 6.4, "electron_affinity_hse06_eV": 3.11, "gap_at_face_eV": 2.56, "tensile_surface_stress_averaged_over_directions_N_per_m": 0.3, "outer_atoms_move_out_from_slab_middle_A": {"O": -0.04}}, "ground_state": {"method": "r²SCAN+rVV10", "program": "dft", "energy_above_hull_meV_per_atom": 7, "magnetic_order": "none"}, "notes_on_the_results": {"notes": ["The remaining notes are on the crystal's structure and ground state.", "The crystal lies 7 meV per atom above another structure of this formula, a measured one (COD 1530871) in space group P4_32_12, whose strongest bonds, judged by their lengths, form a three-dimensional network."]}, "run_times": {"this_property": ["The learned potential PET-OMat, first guess at the structure, which DFT may not use (24 atoms): 10 s on 4 vCPUs (AMD EPYC).", "The learned potential PET-OMat, screening and relaxations of candidate slabs, 5 runs: from 11 s (at most 128 atoms) to 7.8 min (at most 128 atoms, 13 faces) on 16 vCPUs, summing to 21 min.", "r²SCAN+rVV10 relaxation in a fixed cell, 9 runs (cell with vacuum): from 29 s (24 atoms, 9 k-points, 4 steps) to 84 min (216 atoms, 3 k-points, 10 steps) on 16 vCPUs (AMD EPYC), summing to 2.8 h.", "r²SCAN+rVV10 relaxation in a fixed cell (216 atoms, 3 k-points, cell with vacuum, 11 steps): 70 min on 32 vCPUs (AMD EPYC).", "r²SCAN+rVV10 single point, 5 runs: from 31 s (24 atoms, 32 k-points) to 61 s (48 atoms, 3 k-points, cell with vacuum) on 4 vCPUs (AMD EPYC), summing to 3.6 min.", "r²SCAN+rVV10 single point, 11 runs: from 15 s (24 atoms, 52 k-points) to 13 min (144 atoms, 4 k-points, cell with vacuum) on 16 vCPUs (AMD EPYC), summing to 35 min.", "r²SCAN+rVV10 single point, 2 runs (216 atoms, 4 k-points, cell with vacuum): 6.2 to 13 min each on 32 vCPUs (AMD EPYC).", "r²SCAN+rVV10 single point with band energies, 3 runs (cell with vacuum): from 1.8 min (48 atoms, 16 k-points, bands at 28 k-points) to 5.4 min (72 atoms, 8 k-points, bands at 18 k-points) on 16 vCPUs (AMD EPYC), summing to 9.9 min.", "r²SCAN+rVV10 single point with band energies, 2 runs (24 atoms, bands at 1 k-point): 22 s (18 k-points) and 27 s (24 k-points) on 4 vCPUs (AMD EPYC).", "r²SCAN+rVV10 single point with band energies, 2 runs (216 atoms, 4 k-points, bands at 13 k-points, cell with vacuum): 19 to 53 min each on 32 vCPUs (AMD EPYC).", "HSE06 single point with band energies (24 atoms, 24 k-points, bands at 1 k-point): 2.3 min on 16 vCPUs (AMD EPYC).", "HSE06 single point, 3 runs (cell with vacuum): from 1.8 min (24 atoms, 9 k-points) to 8.8 min (48 atoms, 3 k-points) on 16 vCPUs (AMD EPYC), summing to 17 min.", "HSE06 single point, out of memory, 2 runs (144 atoms, 3 k-points, cell with vacuum): 57 to 83 s each on 16 vCPUs (AMD EPYC).", "Together these used 154 vCPU-hours.", "These runs were for 5 cuts of its faces together."]}}